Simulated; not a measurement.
{"formula": "CsTlCdCl6", "space_group": "P312", "property": "spin–orbit splittings at the band edges", "method": {"name": "r²SCAN with spin–orbit coupling", "program": "dft", "known_error": "In our tests on 11 semiconductors with no atom heavier than tellurium, r²SCAN's split-off energies were typically 5% under the measured ones (in Carrier and Wei, arXiv:cond-mat/0403409), while its gaps are usually too narrow, and its spin splittings have had only one test against measurement (Sakano et al., arXiv:1205.3005)."}, "notes": ["The bands, and so the gap, were made self-consistent with spin–orbit coupling, with no atom moved.", "Coordinates of k are in the reciprocal axes of the conventional cell.", "The remaining notes are on the crystal's structure and ground state.", "The gap of a halide in r²SCAN+rVV10 is typically 25 to 35% too narrow, by our tests."], "structure": {"cell": {"a": 6.744, "c": 7.731}, "sites": [["Cs", "1a", 0, 0, 0], ["Tl", "1d", "1/3", "2/3", 0.5], ["Cd", "1f", "2/3", "1/3", 0.5], ["Cl", "6l", 0.0026, 0.3705, 0.3049]], "relaxed_in": "r²SCAN+rVV10", "starting_structure": "a calculated one from the Alexandria database"}, "values": {"r²SCAN_gap_without_the_coupling_eV": 2.93, "r²SCAN_gap_with_the_coupling_eV": 2.92, "valence_top_at": "near k = (0, 0, 0.25)", "conduction_bottom_at": "Γ", "valence_spin_splitting_meV": 24, "conduction_spin_splitting_meV": 0, "conduction_spin_splitting_coefficient_α_eV_Å": "under 0.05"}, "ground_state": {"method": "r²SCAN+rVV10", "program": "dft", "energy_above_hull_meV_per_atom": 34, "magnetic_order": "none"}, "notes_on_the_results": {"notes": ["Without the coupling, neither edge is a threefold level that lies clear of the other bands, so no split-off energy is given.", "Spins at the valence edge: the band's two branches lie 24 meV apart, with their spins along [0 0 1]. The edge is a valley away from the k-points at which time reversal makes them meet, so it has no linear coefficient. Of such points the band comes nearest to the edge at A, 8.4 meV lower, near which its branches part by 2αk, with α of 0.07 eV Å along [0 0 1] and next to nothing across it.", "Spins at the conduction edge: the band's two branches lie within 1 meV of each other. Near Γ they have no splitting that is linear in k, or one with a coefficient under 0.05 eV Å."]}, "run_times": {"this_property": ["r²SCAN single point, 2 runs (9 atoms): 10 s (48 k-points) and 27 s (150 k-points) on 4 vCPUs (Intel Xeon).", "r²SCAN single point with band energies, 2 runs (9 atoms, 48 k-points): 14 s (bands at 10 k-points) and 21 s (bands at 34 k-points) on 4 vCPUs (Intel Xeon).", "r²SCAN+SOC single point with band energies (9 atoms, 48 k-points, with a search for the band edges over many further k-points): 41 s on 16 vCPUs (Intel Xeon).", "Together these used 16 vCPU-minutes."]}}